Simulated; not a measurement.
{"formula": "GdCu2O4", "space_group": "C2/c", "property": "dielectric response", "method": {"name": "r²SCAN finite displacements for the vibrations and the Born charges, by forces and Berry phases, and HSE06 perturbation theory for the electronic permittivity, at 0 K, in its magnetic order and averaged over that order's domains", "program": "dft", "known_error": "In our tests of this method on magnetic insulators in which HSE06 gave a value, most of them with a U, the electronic permittivity was typically 5% from the measured one (12 crystals, whose mean errors reached 10%), and the static one typically 7% (15, many measured at room temperature, whose mean errors reached 21%)."}, "notes": ["Perturbation theory here doesn't take r²SCAN with spin, so the electronic permittivity is HSE06's, on the same structure.", "The indices and the reflectance, at normal incidence, hold well below the gap and above the vibrations, and the polarisability is by Clausius and Mossotti's relation. A single permittivity is a mean over directions, and the single index and the reflectance follow from the mean electronic permittivity. The principal indices are listed lowest first, and the birefringence is their spread.", "Tensors have x along a and y in the plane of a and b, and a Born tensor is that of the atom at its site's listed position, with a row for each direction of the field. An element's sites are numbered in the structure's order.", "The listed frequencies are harmonic, at Γ and transverse, with each degenerate set given once. Stability away from Γ wasn't calculated.", "The remaining notes are on the crystal's structure and ground state.", "r²SCAN can choose the wrong magnetic order, or give one to a crystal that really has none."], "caution": "Some of these results are doubtful; see the notes after them.", "structure": {"cell": {"a": 7.926, "b": 9.612, "c": 5.655, "beta": 133.74}, "sites": [["Gd", "4e", 0, 0.3754, 0.25], ["Cu", "4a", 0, 0, 0], ["Cu", "4c", 0.25, 0.25, 0], ["O", "8f", 0.1526, 0.178, 0.1901], ["O", "8f", 0.2145, 0.4244, 0.102]], "relaxed_in": "r²SCAN", "starting_structure": "a calculated one from the Materials Project"}, "values": {"static_permittivity": 12.5, "electronic_permittivity": 5.89, "ionic_permittivity": 6.61, "refractive_index": 2.43, "principal_refractive_indices": [2.112, 2.48, 2.658], "birefringence": 0.546, "reflectance_below_the_gap": 0.173, "electronic_polarisability_Å3_per_formula_unit": 11.5, "static_permittivity_tensor": [[13.5, 0, -1.8], [0, 13.6, 0], [-1.8, 0, 10.5]], "electronic_permittivity_tensor": [[5.69, 0, -0.75], [0, 7.06, 0], [-0.75, 0, 4.92]], "born_charges_e": [{"site": "Gd", "mean": 4.2, "tensor": [[4.54, 0, -0.36], [0, 4.06, 0], [-0.21, 0, 3.99]]}, {"site": "Cu1", "mean": 1.95, "tensor": [[1.43, 0.42, 0.26], [0.75, 2.63, -0.32], [0.28, -0.47, 1.8]]}, {"site": "Cu2", "mean": 1.42, "tensor": [[2.3, -0.62, -0.91], [-0.04, 1.05, -0.94], [-1.22, 0.34, 0.89]]}, {"site": "O1", "mean": -1.95, "tensor": [[-2.24, -0.1, 0.71], [-0.47, -1.62, 0.61], [0.27, 0.34, -2.01]]}, {"site": "O2", "mean": -1.83, "tensor": [[-1.9, 0.49, -0.21], [0.67, -2.25, 0.52], [0.31, -0.47, -1.33]]}], "infrared_active_frequencies_cm-1": [142, 145, 154, 169, 179, 184, 194, 196, 201, 251, 266, 311, 349, 372, 411, 439, 463, 498, 502, 514, 582, 604, 615, 643], "permittivity_that_each_adds": [0.24, 0.44, 0.83, 0.02, 0.5, 0.35, 0.0, 0.05, 0.07, 0.9, 0.09, 0.54, 0.54, 0.12, 0.14, 0.01, 0.37, 0.19, 0.33, 0.07, 0.47, 0.34, 0.01, 0.0], "other_optical_frequencies_cm-1": [142, 148, 160, 287, 313, 323, 326, 385, 425, 467, 501, 526, 527, 545, 589], "highest_polar_longitudinal_frequency_cm-1": 676}, "ground_state": {"method": "r²SCAN", "program": "dft", "energy_above_hull_meV_per_atom": 0, "magnetic_order": "antiferromagnetic"}, "notes_on_the_results": {"notes": ["Of the 6.61 that the ions add to the mean permittivity, 0.90 comes from the vibration at 251 cm⁻¹ (kinetic energy 66% Cu, 22% O and 12% Gd), 0.83 from that at 154 cm⁻¹ (47% Gd and 46% Cu) and 0.54 from that at 349 cm⁻¹ (93% O). The lowest vibration that adds 0.1 or more is at 142 cm⁻¹ (65% Cu and 34% Gd), and adds 0.24. The polar vibrations' mean frequency, weighted by what each adds and taken over inverse squares, is 224 cm⁻¹.", "The lowest optical vibration's kinetic energy is 99% Gd, and the highest one's 87% O and 13% Cu.", "Where the gap without exact exchange is narrow or closed, as it is here, HSE06's electronic permittivity can be far off.", "Whether it has a gap depends on its magnetic state, since it is a metal in at least one other that was tried.", "The structure's symmetry forbids piezoelectricity.", "For comparison, the crystal was relaxed again and calculated wholly in PBEsol, with a U of 7 eV on Cu. Its volume there is 0.5% smaller. That gives a mean electronic permittivity of 9.21 and a static one of 15.8, with the lowest vibration at 129 cm⁻¹. That relaxation, and any run in PBEsol with phonons or Berry phases, count in this record's times, but not in its values.", "The remaining notes are on the crystal's structure and ground state.", "Without a U, the gap in r²SCAN of a compound with moments on an open d shell can be several times too narrow."]}, "run_times": {"this_property": ["r²SCAN finite-difference Γ-point phonons with their ground state (14 atoms, 245 k-points, spin-polarised): 73 min on 16 vCPUs (AMD EPYC).", "r²SCAN single point with Berry-phase polarisation, 43 runs (14 atoms, 7×7×7 k-mesh, spin-polarised): 2.3 to 4.3 min each on 16 vCPUs (AMD EPYC), summing to 2.3 h.", "HSE06 single point (14 atoms, 60 k-points, spin-polarised): 6.0 min on 16 vCPUs (AMD EPYC).", "HSE06 DFPT permittivity and Born charges with their ground state (14 atoms, 60 k-points, spin-polarised): 32 min on 32 vCPUs (AMD EPYC).", "PBEsol+U single point, 4 runs (14 atoms, spin-polarised): from 24 s (36 k-points, light settings) to 61 s (60 k-points) on 4 vCPUs (AMD EPYC), summing to 2.8 min.", "PBEsol+U single point, 2 runs (14 atoms, spin-polarised): 65 s (245 k-points) and 73 s (256 k-points) on 16 vCPUs (AMD EPYC).", "PBEsol+U search for the lowest filling of the orbitals, 2 runs (14 atoms, 16 k-points, spin-polarised, light settings): 12 to 14 s each on 4 vCPUs (AMD EPYC).", "PBEsol+U relaxation (14 atoms, 5×5×5 k-mesh, spin-polarised, 7 steps): 2.6 min on 16 vCPUs (AMD EPYC).", "PBEsol+U single point with band energies, 3 runs (14 atoms, 245 k-points, spin-polarised): from 62 s (bands at 15 k-points) to 2.1 min (bands at 397 k-points) on 16 vCPUs (AMD EPYC), summing to 4.3 min.", "PBEsol+U DFPT Γ-point phonons, permittivity and Born charges with their ground state (14 atoms, 245 k-points, 768-point k-mesh for the field's response in a reduced basis, spin-polarised): 87 min on 32 vCPUs (AMD EPYC).", "Together these used 124 vCPU-hours."]}}